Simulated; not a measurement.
{"formula": "C16H13BrN2O2", "space_group": "P-1", "property": "orbital make-up of the electronic states", "method": {"name": "r²SCAN+rVV10, with Löwdin's projections of the states", "program": "our DFT code", "known_error": "In our tests on 61 crystals, our DFT code and VASP agreed within 0.05 eV on a centre and 1 point on a share nine times in ten, but another choice of orbitals often changes a share by 10 to 60% of itself, and typically moves a centre by 0.1 eV, or by 0.3 for an early metal's d and 0.7 for a metal's p."}, "notes": ["Our DFT code projects the states on free atoms' orbitals, made orthogonal by Löwdin's method, and our own script averages over energy, so counts and shares are approximate.", "A shell's centre is the mean energy of the middle 80% of its filled states, over all its element's atoms, and its marks are the means around their 10% and 90% points. Its count includes its share of the bonds, so a formally empty shell has one too.", "Energies are from the valence-band top, and states are counted down to −12 eV. A shell may have gaps between its marks, so its centre is a mean and needn't be a level. Weight in a distant band can pull a mark far out, and the centre too.", "The shares of the highest filled and the lowest empty state are means over any states that are degenerate with them. Those within 0.3 eV can differ, since a flatter band nearby can outweigh that state.", "The rest of the states lies in shells that aren't named, such as most elements' outer s, or in no orbital, as between the atoms.", "These states are calculated without spin–orbit coupling, which would split Br 4p.", "The remaining notes are on the crystal's structure and ground state.", "In a crystal of molecules, the gap in r²SCAN+rVV10 was typically 35 to 45% narrower than by G₀W₀ in our tests."], "caution": "Some of these results are doubtful; see the notes after them.", "values": {"filled_shells": {"C 2p": {"electrons_per_atom": 2.7, "centre_eV": -4.61, "lower_mark_eV": -8.9, "upper_mark_eV": -0.9}, "H 1s": {"electrons_per_atom": 0.7, "centre_eV": -5.08, "lower_mark_eV": -9.1, "upper_mark_eV": -2.7}, "O 2p": {"electrons_per_atom": 4.6, "centre_eV": -3.31, "lower_mark_eV": -6.4, "upper_mark_eV": -0.6}, "N 2p": {"electrons_per_atom": 3.4, "centre_eV": -4.37, "lower_mark_eV": -10.3, "upper_mark_eV": -0.7}, "Br 4p": {"electrons_per_atom": 5.0, "centre_eV": -1.82, "lower_mark_eV": -5.0, "upper_mark_eV": -0.3}}, "shares_within_0.3_eV_of_the_valence_band_top_percent": {"C 2p": 58, "Br 4p": 30, "O 2p": 8, "N 2p": 2, "H 1s": 1, "the rest": 1}, "shares_within_0.3_eV_of_the_conduction_band_bottom_percent": {"C 2p": 68, "N 2p": 15, "O 2p": 8, "H 1s": 2, "the rest": 6}, "shares_of_the_highest_filled_state_percent": {"C 2p": 60, "Br 4p": 31, "O 2p": 5, "N 2p": 2, "H 1s": 1, "the rest": 1}, "shares_of_the_lowest_empty_state_percent": {"C 2p": 67, "N 2p": 16, "O 2p": 8, "H 1s": 2, "the rest": 6}}, "structure": {"cell": {"a": 8.406, "b": 9.614, "c": 9.896, "alpha": 68.33, "beta": 67.8, "gamma": 89.41}, "sites": [["C", "2i", 0.0138, 0.2909, 0.1051], ["C", "2i", 0.0502, 0.7504, 0.9876], ["C", "2i", 0.0525, 0.7896, 0.7312], ["C", "2i", 0.1253, 0.8889, 0.1865], ["C", "2i", 0.1792, 0.8753, 0.9178], ["C", "2i", 0.1853, 0.9103, 0.6632], ["C", "2i", 0.189, 0.7611, 0.2864], ["C", "2i", 0.2492, 0.9549, 0.7534], ["C", "2i", 0.2494, 0.9267, 0.0144], ["C", "2i", 0.3293, 0.4558, 0.186], ["C", "2i", 0.3195, 0.5314, 0.6629], ["C", "2i", 0.3252, 0.3871, 0.663], ["C", "2i", 0.4018, 0.8444, 0.029], ["C", "2i", 0.4287, 0.5842, 0.7151], ["C", "2i", 0.457, 0.5069, 0.2363], ["C", "2i", 0.4659, 0.6503, 0.24], ["H", "2i", -0.0033, 0.6854, 0.1147], ["H", "2i", 0.0035, 0.7598, 0.6573], ["H", "2i", -0.0107, 0.8588, 0.2132], ["H", "2i", 0.1166, 0.3865, 0.0487], ["H", "2i", 0.134, 0.9842, 0.2197], ["H", "2i", 0.1967, 0.4444, 0.2725], ["H", "2i", 0.234, 0.6014, 0.6188], ["H", "2i", 0.2442, 0.3436, 0.6196], ["H", "2i", 0.2998, 0.0474, 0.9491], ["H", "2i", 0.3502, 0.3469, 0.177], ["H", "2i", 0.3498, 0.052, 0.6988], ["H", "2i", 0.3388, 0.5378, 0.0708], ["H", "2i", 0.4281, 0.6971, 0.7154], ["O", "2i", 0.1161, 0.68, 0.4256], ["O", "2i", 0.4602, 0.1469, 0.0771], ["N", "2i", 0.3556, 0.751, 0.1873], ["N", "2i", 0.4296, 0.2955, 0.7132], ["Br", "2i", 0.2816, 0.0196, 0.4396]], "relaxed_in": "r²SCAN+rVV10", "starting_structure": "a measured one from the Crystallography Open Database"}, "ground_state": {"method": "r²SCAN+rVV10", "program": "our DFT code", "energy_above_hull_meV_per_atom": 231, "magnetic_order": "none"}, "notes_on_the_results": {"notes": ["What a shell has below the lowest energy that is counted, as in the 2s bands of N, O and F, is left out, so its count can be short. That limit may run through a band here, so the marks and centres of N 2p may depend on it.", "The remaining notes are on the crystal's structure and ground state.", "Its volume ends 6% smaller than in the measured structure from which it began. The calculation leaves out thermal and zero-point expansion."]}, "run_times": {"this_property": ["Our DFT code, r²SCAN+rVV10 single point with density of states (68 atoms, 36 k-points, 392-point k-mesh for the density of states): 4.9 min on 16 vCPUs (Intel Xeon)."]}}